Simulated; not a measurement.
{"material": "H-WSeTe (Se–W–Te from the bottom) on H-WSeTe (Te–W–Se from the bottom), antiparallel", "series": ["One layer on H-WSeTe (Te–W–Se from the bottom), antiparallel, on a common lattice: the upper layer changes", "H-WSeTe (Se–W–Te from the bottom) on one layer, antiparallel, on a common lattice: the lower layer changes", "Bilayers of one compound, trigonal prismatic (H), with a centre of inversion: the compound changes"], "method": "Plane-wave PAW DFT in VASP, with static nuclei and a dipole correction, for a free-standing stack. It's relaxed in r²SCAN+rVV10 at 380 eV and 12×12 k-points, and again in each of rev-vdW-DF2, optB86b-vdW and LDA, on that method's own lattice. The lattice is the lone layer's. HSE06-D3(BJ) gives single points on the r²SCAN+rVV10 structures, at 350 eV and 9×9 k-points. Levels are generalised Kohn–Sham ones, on the mesh and the lines of symmetry, or for HSE06 on its mesh and at the main method's edges and valleys. Spin–orbit coupling is left out unless it's named, and starts with spin were tried in r²SCAN+rVV10. Each layer's type of structure is assumed, and it may never have been made in that form. The whole upper layer is shifted along the cell's long diagonal, and at each shift only its mean place in the plane is held. Each stacking keeps its symmetry, which in the hollows is threefold. Barriers and stresses are read from a Fourier series through those energies and slopes. Real bilayers switch by moving their walls, so the barrier gives no coercive field. The FFT grids are set by hand, so that compared runs share them, and VASP warns wherever one is under its accurate size.", "definitions": "In the eclipsed stacking the facing anions lie over each other, and the hollow ones are a third and two thirds of the cell's long diagonal from it. A stacking's letters are its planes' sites from the bottom, with capitals for the anions and a space between layers. Two layers are parallel if the sites run the same way from the first plane of each to its second. The binding energy is against the layers alone on the same lattice, per area of one interface, and a spacing is between the facing planes of atoms.", "known_errors": ["Against measurements, r²SCAN+rVV10's mean absolute error, as a share of their mean, is 16% for the steps of BN's and four dichalcogenides' parallel stacks of 2 to 6 layers (chiefly Wang et al., arXiv:2108.07659, and Cao et al., arXiv:2407.20303; 14 values, mostly too low; 18% in changes between like cases, with 13 of 16 the right way; mark met); 2.8% for a BN bilayer's steps up to 1.7 GPa (arXiv:2609.30491; 5 values, mostly too high; 13% in changes between like cases, with 10 of 10 the right way; mark met); 6% for the splittings at K between the layers of WSe₂ (2 values; 36% in changes between like cases, with 1 of 1 the right way; mark met); 7% for bilayers' shear modes (10 values, mostly too low; 29% in changes between like cases, with 4 of 4 the right way; mark met); 6% for their breathing modes (7 values, mostly too low; 48% in changes between like cases, with 5 of 5 the right way; mark met); 51% for a shear wall's width in WS₂ (Weston et al., arXiv:1911.12664, who don't define it; 1 value, too high; mark missed); 0.3% for hexagonal layers' lattice constants, against their bulk crystals' (11 values, mostly too high; 2.2% in changes between like cases, with 53 of 53 the right way; mark met); 1.6% for the distances between layers' middles, against their bulk crystals' (13 values, mostly too high; 3.4% in changes between like cases, with 67 of 67 the right way; mark met). The marks are our own, and were set beforehand.", "Barriers and binding energies weren't checked against measurements. In an early sample of these bilayers, the bridge's energy differs from the RPA's by 6% (40 cases, and 30% at worst) in r²SCAN+rVV10, and by 77% (40 cases, mostly above, and 124% at worst) in HSE06-D3(BJ). Neither the RPA nor HSE06-D3(BJ) has its own spacings, on which that energy depends steeply.", "The LDA has no long-range dispersion. Its binding energies in an early sample of bilayers differ from r²SCAN+rVV10's by 34% (144 cases, mostly below, and 50% at worst).", "In an early sample, Quantum ESPRESSO differs from VASP by 7% (47 cases, mostly below, and at worst −9.9 against +1.9 mV) in the step, and 11% (56 cases, mostly below, and 18% at worst) in the bridge's energy. Each such percentage is the sum of the differences' sizes over the sum of the values'. A later case can differ by more than the sample's worst.", "A Janus layer's own step differs between the codes through Quantum ESPRESSO's potentials, which were made for PBE. In one MoSSe layer its step is 11% under VASP's with PseudoDojo's and 5% over with SG15's, while harder potentials move VASP's by under 2%.", "Band edges and gaps weren't checked against measurements. These methods' gaps, HSE06's included, are usually under a free layer's quasiparticle gap."], "layers_from_the_bottom": [{"layer": "H-WSeTe (Te–W–Se from the bottom)", "structure": "trigonal prismatic (H)", "r²SCAN+rVV10": {"own_lattice_constant_A": 3.419, "strain_percent": 0.0, "size_of_its_own_step_V": 0.748}}, {"layer": "H-WSeTe (Se–W–Te from the bottom)", "structure": "trigonal prismatic (H)", "r²SCAN+rVV10": {"own_lattice_constant_A": 3.419, "strain_percent": 0.0, "size_of_its_own_step_V": 0.748}}], "symmetry": "The pair has a centre of inversion at every shift, so no stacking has a dipole, and it isn't a sliding ferroelectric.", "lattice_constant_A": {"r²SCAN+rVV10": 3.419, "rev-vdW-DF2": 3.414, "optB86b-vdW": 3.41, "LDA": 3.363}, "binding_energy_in_the_lower_hollow_meV_per_A2": {"r²SCAN+rVV10": 21.79, "LDA": 13.75}, "stackings": {"first hollow": {"sites": "AbA BaB", "spacing_A": {"r²SCAN+rVV10": 3.227, "rev-vdW-DF2": 3.141, "optB86b-vdW": 3.151, "LDA": 3.036}, "upward_force_left_on_the_upper_layer_eV_per_A_per_cell": {"HSE06-D3(BJ)": -0.17}, "shear_mode_of_rigid_layers_per_cm": {"r²SCAN+rVV10": 13.4, "optB86b-vdW": 13.8, "LDA": 15.3}, "breathing_mode_of_rigid_layers_per_cm": {"r²SCAN+rVV10": 24.9, "rev-vdW-DF2": 25.8, "optB86b-vdW": 25.4, "LDA": 26.9}, "gap_eV": {"r²SCAN+rVV10": 1.027, "rev-vdW-DF2": 0.844, "rev-vdW-DF2 with spin–orbit coupling": 0.772, "optB86b-vdW": 0.868, "LDA": 0.735, "HSE06": 1.376}, "valence_and_conduction_edges_against_the_vacuum_above_eV": {"r²SCAN+rVV10": [-4.326, -3.299], "rev-vdW-DF2": [-4.366, -3.522], "rev-vdW-DF2 with spin–orbit coupling": [-4.319, -3.547], "optB86b-vdW": [-4.334, -3.466], "LDA": [-4.314, -3.578], "HSE06": [-4.479, -3.103]}, "their_places": {"r²SCAN+rVV10": ["Γ, with 50% and 50% on the layers from the bottom", "0.55 of the way from Γ to K, with 50% and 50% on the layers from the bottom"], "rev-vdW-DF2 with spin–orbit coupling": ["Γ, with 50% and 50% on the layers from the bottom", "0.58 of the way from Γ to K, with 50% and 50% on the layers from the bottom"], "HSE06": ["Γ, with 50% and 50% on the layers from the bottom", "K, with 50% and 50% on the layers from the bottom"]}}, "second hollow": {"sites": "AbA CbC", "energy_over_the_first_hollow_meV_per_cell": {"r²SCAN+rVV10": 14.62, "LDA": 22.68, "HSE06-D3(BJ)": 14.09}, "spacing_A": {"r²SCAN+rVV10": 3.243, "rev-vdW-DF2": 3.147, "optB86b-vdW": 3.168, "LDA": 3.052}, "upward_force_left_on_the_upper_layer_eV_per_A_per_cell": {"HSE06-D3(BJ)": -0.162}, "shear_mode_of_rigid_layers_per_cm": {"r²SCAN+rVV10": 11.5, "optB86b-vdW": 12.0, "LDA": 12.6}, "breathing_mode_of_rigid_layers_per_cm": {"r²SCAN+rVV10": 22.2, "rev-vdW-DF2": 22.6, "optB86b-vdW": 22.2, "LDA": 21.7}, "gap_eV": {"r²SCAN+rVV10": 1.003, "rev-vdW-DF2": 0.838, "rev-vdW-DF2 with spin–orbit coupling": 0.762, "optB86b-vdW": 0.869, "LDA": 0.735, "HSE06": 1.353}, "valence_and_conduction_edges_against_the_vacuum_above_eV": {"r²SCAN+rVV10": [-4.308, -3.305], "rev-vdW-DF2": [-4.339, -3.502], "rev-vdW-DF2 with spin–orbit coupling": [-4.293, -3.532], "optB86b-vdW": [-4.315, -3.446], "LDA": [-4.29, -3.555], "HSE06": [-4.461, -3.109]}, "their_places": {"r²SCAN+rVV10": ["Γ, with 50% and 50% on the layers from the bottom", "K, with 50% and 50% on the layers from the bottom"], "rev-vdW-DF2 with spin–orbit coupling": ["Γ, with 50% and 50% on the layers from the bottom", "0.58 of the way from Γ to K, with 50% and 50% on the layers from the bottom"], "HSE06": ["Γ, with 50% and 50% on the layers from the bottom", "K, with 50% and 50% on the layers from the bottom"]}}, "bridge": {"sites": "midway between the hollows", "energy_over_the_first_hollow_meV_per_cell": {"r²SCAN+rVV10": 21.64, "LDA": 27.85, "HSE06-D3(BJ)": 35.08}, "spacing_A": {"r²SCAN+rVV10": 3.334, "LDA": 3.166}, "upward_force_left_on_the_upper_layer_eV_per_A_per_cell": {"HSE06-D3(BJ)": -0.157}}, "eclipsed": {"sites": "AbA AcA", "energy_over_the_first_hollow_meV_per_cell": {"r²SCAN+rVV10": 79.16, "LDA": 78.09, "HSE06-D3(BJ)": 149.16}, "spacing_A": {"r²SCAN+rVV10": 3.825, "rev-vdW-DF2": 3.74, "optB86b-vdW": 3.745, "LDA": 3.73}, "upward_force_left_on_the_upper_layer_eV_per_A_per_cell": {"HSE06-D3(BJ)": -0.129}}}, "sliding_between_the_hollows": {"methods_agree_on_the_lower_hollow": "yes", "barrier_from_the_lower_hollow_meV_per_cell": {"r²SCAN+rVV10": 22.76, "LDA": 30.36}, "barrier_from_the_lower_hollow_meV_per_A2": {"r²SCAN+rVV10": 2.248, "LDA": 3.1}, "barrier_from_the_higher_hollow_meV_per_cell": {"r²SCAN+rVV10": 8.14, "LDA": 7.68}, "largest_shear_stress_out_of_the_lower_hollow_MPa": {"r²SCAN+rVV10": 483.0, "LDA": 641.0}}, "r²SCAN+rVV10_along_the_long_diagonal": {"shift_from_the_eclipsed_stacking_A": [0.0, 0.987, 1.974, 2.468, 2.961, 3.455, 3.948, 4.935], "energy_meV_per_cell": [79.16, 50.18, 0.0, 10.33, 21.64, 20.55, 14.62, 53.64], "spacing_A": [3.825, 3.566, 3.227, 3.285, 3.334, 3.303, 3.243, 3.589]}, "r²SCAN+rVV10_structure_in_the_first_hollow": {"cell_A": [[2.9611, -1.7096, 0.0], [2.9611, 1.7096, 0.0], [0.0, 0.0, 25.0]], "fractional_positions": {"Te": "0.0000 0.0000 0.2966; 0.3333 0.3333 0.7034", "W": "0.3333 0.3333 0.3708; 0.0000 0.0000 0.6292", "Se": "0.0000 0.0000 0.4355; 0.3333 0.3333 0.5645"}}, "run_times": ["r²SCAN+rVV10 relaxation in VASP, 6 runs (3 to 6 atoms): 89 to 205 s each on 8 vCPUs (AMD EPYC, Intel Xeon).", "r²SCAN+rVV10 relaxation in VASP, 6 runs (6 atoms): 209 to 577 s each on 16 vCPUs (AMD EPYC, Intel Xeon).", "r²SCAN+rVV10 single point and bands in VASP, 2 runs (6 atoms): 140 to 181 s each on 16 vCPUs (AMD EPYC, Intel Xeon).", "r²SCAN+rVV10 single points in VASP, 2 runs (6 atoms): 351 to 396 s each on 8 vCPUs (AMD EPYC, Intel Xeon).", "rev-vdW-DF2 relaxation in VASP, 10 runs (3 to 6 atoms): 32 to 301 s each on 8 vCPUs (AMD EPYC, Intel Xeon).", "rev-vdW-DF2 single point and bands in VASP, 2 runs (6 atoms): 86 to 88 s each on 8 vCPUs (AMD EPYC, Intel Xeon).", "rev-vdW-DF2 single point and bands with spin–orbit coupling in VASP, 2 runs (6 atoms): 201 to 343 s each on 16 vCPUs (AMD EPYC).", "rev-vdW-DF2 single points in VASP, 2 runs (6 atoms): 192 to 195 s each on 8 vCPUs (AMD EPYC).", "optB86b-vdW relaxation in VASP, 10 runs (3 to 6 atoms): 41 to 277 s each on 8 vCPUs (AMD EPYC, Intel Xeon).", "optB86b-vdW single point and bands in VASP, 2 runs (6 atoms): 87 to 100 s each on 8 vCPUs (AMD EPYC).", "optB86b-vdW single points in VASP, 2 runs (6 atoms): 208 to 219 s each on 8 vCPUs (AMD EPYC, Intel Xeon).", "LDA relaxation in VASP, 10 runs (3 to 6 atoms): 25 to 302 s each on 8 vCPUs (AMD EPYC, Intel Xeon).", "LDA single point and bands in VASP, 2 runs (6 atoms): 115 to 145 s each on 8 vCPUs (AMD EPYC).", "LDA single points in VASP, 2 runs (6 atoms): 219 to 222 s each on 8 vCPUs (AMD EPYC).", "HSE06-D3(BJ) single point in VASP, 4 runs (6 atoms): 653 to 1,540 s each on 32 vCPUs (AMD EPYC, Intel Xeon).", "r²SCAN+rVV10 single points with spin in VASP, 2 runs (6 atoms): 359 to 416 s each on 8 vCPUs (AMD EPYC, Intel Xeon).", "r²SCAN+rVV10 single points of the layers, together and alone, in VASP, 2 runs (6 atoms): 192 to 235 s each on 8 vCPUs (AMD EPYC, Intel Xeon)."]}